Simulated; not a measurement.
{"formula": "C22H24Er2O16", "space_group": "P-1", "property": "relaxed structure and formation energy", "method": {"name": "r²SCAN+rVV10", "program": "our DFT code", "known_error": "On molecular and organic crystals with hydrogen in our tests, none with a Hubbard U, it put 14 formation energies 0.1 eV per atom below their measured enthalpies, and made volumes 5% too small, on average. Its competing phases and elements may have used any of our builds. Put on one zero, their energies agreed within 0.13 meV per atom in nine of ten, but about one magnetic run in fifty ended in another state."}, "notes": ["DFT took every step of the relaxation. No distortion of lower symmetry was looked for, except any that an order of spins or orbitals brings, so the crystal may be unstable against one.", "The hull is built from a list of measured and predicted phases of these elements, in the same method. Most of those were relaxed by a learned potential and then loosely by DFT, which in a few left the potential's cell as it was.", "The formation energy leaves out zero-point energy, which matters with so much hydrogen.", "An organic compound can lie far above the hull and still keep, since its bonds change only over high barriers.", "The groups are judged by their atoms' distances, and leave out bonds to metals.", "A label such as H1 counts that element's sites, in the structure's order.", "Our list of phases has no other structure of this formula, so none was compared.", "Er is calculated as trivalent, with its 4f electrons held in the core, so their moment and levels are left out. Its PAW file is pslibrary's, regenerated with an added f projector that was set by agreement with VASP.", "Holding 4f in the core leaves false steps in formation energy from one lanthanide to the next. In our tests against measurement, and relative to La₂O₃, the sesquioxides in plain r²SCAN are bound too weakly by 0.4 eV for each Pr, 0.25 for Nd and 0.1 for Sm, and too strongly by up to 0.1 for Tb to Er and 0.2 for Tm. Gd's and Lu's, with 4f in the valence, are 0.15 and 0.2 too weak on that scale. The steps are smaller in alloys. The energy above the hull mostly cancels these steps. A frozen 4f shell overstates the lanthanides' contraction. In our r²SCAN tests against measured cells, insulators' volumes were typically 2% too large with Pr or Nd and 1 to 2% too small with Dy to Tm, against 0.5% too large with Y, La or Lu.", "The gap in r²SCAN+rVV10 is usually too narrow, but the 4f levels that are left out, above all Pr's and Tb's, can really lie inside a wide gap, and make the real one narrower still."], "caution": "Some of these results are doubtful; see the notes after them.", "values": {"formation_energy_eV_per_atom": -0.852, "energy_above_hull_meV_per_atom": 113, "band_gap_eV": 3.72, "gap_is_direct": false, "least_direct_gap_eV": 3.79, "density_g_per_cm3": 2.41, "volume_Å3_per_atom": 9.47, "magnetic_order_without_4f_moments": "none", "covalent_groups_of_non_metals_per_formula_unit": {"C6H8O4": 1, "C8H4O4": 2, "H2O": 4}, "dimensions_of_bonding": 2, "is_polar": false, "nearest_neighbours_Å": {"H–O": 0.98, "H–C": 1.08, "C–O": 1.25, "C–C": 1.39, "Er–O": 2.23}, "neighbours": {"Er": "9 O at 2.23 to 2.59 Å", "H1, H2, H3, H5, H7, H8, H11 and H12": "1 C at 1.08 to 1.10 Å", "H4, H9 and H10": "1 O at 0.98 to 0.99 Å, facing 1 O at 1.64 to 1.75 Å (O–H···O 147 to 179°)", "H6": "1 O at 0.98 Å, facing 1 O at 1.75 Å (O–H···O 150°)", "C1 and C2": "2 H at 1.09 to 1.10 Å (108 to 110° apart) and 2 C at 1.50 to 1.54 Å (C–C–C 111 to 113°)", "C3, C4 and C11": "2 O at 1.25 to 1.29 Å (118 to 124° apart) and 1 C at 1.48 to 1.50 Å", "C5, C7, C8 and C9": "1 H at 1.08 Å and 2 C at 1.39 to 1.40 Å (C–C–C 120°)", "C6 and C10": "3 C at 1.39 to 1.49 Å", "O1": "1 C at 1.26 Å", "O2 and O6": "1 C at 1.26 to 1.27 Å and 2 Er at 2.34 to 2.59 Å", "O3 and O4": "2 H at 0.98 to 0.99 Å (108 to 114° apart) and 1 Er at 2.29 to 2.33 Å", "O5, O7 and O8": "1 C at 1.25 to 1.29 Å and 1 Er at 2.23 to 2.42 Å"}, "shortest_distances_of_other_pairs_Å": {"Er–C": 2.78, "Er–Er": 3.99}, "lowest_mixture_of_other_formulas": [{"formula": "H2O", "space_group": "R-3", "share_of_atoms": 0.445, "formation_energy_eV_per_atom": -1.067, "structure_is_from": "the Materials Project"}, {"formula": "C", "share_of_atoms": 0.336}, {"formula": "Er(OH)3", "space_group": "P6_3/m", "share_of_atoms": 0.164, "formation_energy_eV_per_atom": -2.181, "structure_is_from": "the Materials Project"}, {"formula": "Er(CO3)(OH)", "space_group": "P2_12_12_1", "share_of_atoms": 0.055, "formation_energy_eV_per_atom": -2.414, "structure_is_by_analogy": true}], "energy_above_that_mixture_meV_per_atom": 113}, "structure": {"cell": {"a": 6.632, "b": 9.899, "c": 10.322, "alpha": 93.65, "beta": 106.59, "gamma": 108.64}, "sites": [["Er", "2i", 0.2375, 0.4171, 0.0777], ["H", "2i", 0.0334, 0.6549, 0.6927], ["H", "2i", 0.1245, 0.6046, 0.4219], ["H", "2i", 0.0851, 0.871, 0.3287], ["H", "2i", 0.1058, 0.8623, 0.9659], ["H", "2i", 0.1418, 0.4109, 0.5638], ["H", "2i", 0.2388, 0.7673, 0.0553], ["H", "2i", 0.1982, 0.8396, 0.5718], ["H", "2i", 0.3045, 0.6645, 0.6865], ["H", "2i", 0.1322, 0.1419, 0.8901], ["H", "2i", 0.3588, 0.261, 0.8876], ["H", "2i", 0.4083, 0.0531, 0.7557], ["H", "2i", 0.4125, 0.3302, 0.4523], ["C", "2i", 0.0292, 0.4706, 0.567], ["C", "2i", 0.1441, 0.5934, 0.6921], ["C", "2i", 0.1706, 0.128, 0.2313], ["C", "2i", 0.1895, 0.5381, 0.8257], ["C", "2i", 0.1819, 0.9644, 0.4094], ["C", "2i", 0.2432, 0.1028, 0.3756], ["C", "2i", 0.2445, 0.9469, 0.5457], ["C", "2i", 0.3636, 0.0669, 0.6491], ["C", "2i", 0.3658, 0.2227, 0.4786], ["C", "2i", 0.4241, 0.2054, 0.6156], ["C", "2i", 0.4537, 0.6638, 0.2775], ["O", "2i", 0.0073, 0.0325, 0.1422], ["O", "2i", 0.0326, 0.4898, 0.8772], ["O", "2i", 0.1133, 0.7659, 0.9771], ["O", "2i", 0.2199, 0.2467, 0.9098], ["O", "2i", 0.2762, 0.2504, 0.2084], ["O", "2i", 0.3811, 0.5354, 0.8892], ["O", "2i", 0.404, 0.6773, 0.1501], ["O", "2i", 0.4021, 0.5401, 0.3089]], "relaxed_in": "r²SCAN+rVV10", "before_relaxation": {"source": "a measured one from the Crystallography Open Database", "space_group": "P-1", "cell": {"a": 6.758, "b": 10.003, "c": 10.49, "alpha": 92.79, "beta": 107.95, "gamma": 108.78}, "sites": [["Er", "2i", 0.241, 0.4153, 0.0797], ["H", "2i", 0.0409, 0.6458, 0.6878], ["H", "2i", 0.1105, 0.5938, 0.4261], ["H", "2i", 0.1108, 0.8873, 0.3468], ["H", "2i", 0.112, 0.855, 0.982], ["H", "2i", 0.1239, 0.4183, 0.5687], ["H", "2i", 0.19, 0.758, 0.062], ["H", "2i", 0.2134, 0.8602, 0.5712], ["H", "2i", 0.2753, 0.6555, 0.6846], ["H", "2i", 0.277, 0.191, 0.98], ["H", "2i", 0.338, 0.259, 0.89], ["H", "2i", 0.4016, 0.0584, 0.7419], ["H", "2i", 0.4052, 0.3153, 0.4593], ["C", "2i", 0.0264, 0.4716, 0.5674], ["C", "2i", 0.1374, 0.5913, 0.6907], ["C", "2i", 0.1806, 0.1283, 0.235], ["C", "2i", 0.187, 0.5385, 0.825], ["C", "2i", 0.1891, 0.9673, 0.4145], ["C", "2i", 0.2463, 0.105, 0.3801], ["C", "2i", 0.2494, 0.9515, 0.5485], ["C", "2i", 0.3641, 0.0705, 0.6513], ["C", "2i", 0.3646, 0.2241, 0.482], ["C", "2i", 0.422, 0.2069, 0.6177], ["C", "2i", 0.4581, 0.6627, 0.2769], ["O", "2i", 0.0304, 0.0315, 0.1456], ["O", "2i", 0.036, 0.4963, 0.8787], ["O", "2i", 0.1097, 0.7706, 0.9871], ["O", "2i", 0.2327, 0.2417, 0.9222], ["O", "2i", 0.274, 0.252, 0.2136], ["O", "2i", 0.3739, 0.5309, 0.8859], ["O", "2i", 0.4068, 0.6753, 0.1503], ["O", "2i", 0.409, 0.5407, 0.3092]]}}, "measured": ["The calculation began from the structure of COD 4504166 (Hu et al., Crystal Growth & Design, 2007, doi:10.1021/cg0608615)."], "notes_on_the_results": {"notes": ["Through its 9 O, Er shares edges with 2 Er. That count leaves out C.", "The strongest bonds, judged by their lengths, form layers, and the shortest contact between those is H–O at 1.64 Å. Between atoms other than H it is O–O at 2.62 Å.", "Started from a learned potential's guess instead, DFT ends with 54 of the 64 atoms over 0.15 Å from the places that are given, by up to 1.15 Å for O, in a cell that is strained by up to 5%. That is 23 meV lower for all 64 atoms together, though on another k-mesh.", "The formation energy is relative to hcp Er (taken without spin, though weak 5d moments would lower that metal by about 20 meV per atom in r²SCAN with 4f frozen), H₂ molecules, graphite and O₂ molecules.", "No moments survive from a start with parallel spins.", "The band gap is indirect, from the zone-boundary point k = (0, 0, 0.5) to the zone-boundary point k = (0.5, 0, −0.5). The least direct gap lies at the zone-boundary point k = (0, 0, 0.5). Here k is in the reciprocal axes of the conventional cell."]}, "run_times": {"relaxation_and_ground_state": ["The learned potential PET-OMat, first guess at the structure, which DFT may not use (64 atoms): 37 s on 4 vCPUs (AMD EPYC).", "Our DFT code, r²SCAN+rVV10 single point, 2 runs (64 atoms, 18 k-points, spin-polarised): 17 to 21 s each on 16 vCPUs (AMD EPYC).", "Our DFT code, r²SCAN+rVV10 relaxation, 6 runs (64 atoms): from 13 s (12 k-points, 3 steps) to 36 s (18 k-points, 9 steps) on 16 vCPUs (AMD EPYC), summing to 2.9 min.", "Our DFT code, r²SCAN+rVV10 single point with band energies, 2 runs (64 atoms, 18 k-points): 26 s (bands at 54 k-points) and 30 s (bands at 94 k-points) on 16 vCPUs (AMD EPYC).", "Together these used 74 vCPU-minutes."]}}